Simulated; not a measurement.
{"formula": "C16H22CdN4O8", "space_group": "P-1", "property": "band gap under pressure", "method": {"name": "r²SCAN+rVV10, from cells of slightly less and more volume with the shape and atoms relaxed, at 0 K", "program": "dft", "known_error": "In our tests of r²SCAN on nine mostly stiff crystals without moments, the gap's dE/d ln V was on average 1.0 eV from the measured one and its dE/dP 7 meV per GPa, though a soft crystal's error per GPa can be many times that."}, "notes": ["Its molecules, chains or layers are only weakly bound to one another, so the modulus, and any slope per GPa, is rough.", "The remaining notes are on the crystal's structure and ground state.", "The gap in r²SCAN+rVV10 is typically 20 to 30% too narrow, by our tests."], "caution": "Some of these results are doubtful; see the notes after them.", "structure": {"cell": {"a": 7.261, "b": 8.329, "c": 8.699, "alpha": 94.36, "beta": 112.37, "gamma": 103.57}, "sites": [["N", "2i", 0.0283, 0.5676, 0.4642], ["N", "2i", 0.1414, 0.0174, 0.2908], ["H", "2i", 0.0303, 0.2281, 0.7478], ["H", "2i", 0.1108, 0.5426, 0.2618], ["H", "2i", 0.137, 0.7117, 0.7034], ["H", "2i", 0.1673, 0.7162, 0.0553], ["H", "2i", 0.1777, 0.4513, 0.1347], ["H", "2i", 0.321, 0.8309, 0.9928], ["H", "2i", 0.3247, 0.2623, 0.3501], ["H", "2i", 0.304, 0.5542, 0.9094], ["H", "2i", 0.392, -0.0019, 0.7659], ["H", "2i", 0.4435, 0.4724, 0.8097], ["H", "2i", 0.4992, 0.2601, 0.6589], ["Cd", "1a", 0, 0, 0], ["C", "2i", 0.0878, 0.8769, 0.3463], ["C", "2i", 0.1121, 0.7074, 0.5708], ["C", "2i", 0.1751, 0.8633, 0.5163], ["C", "2i", 0.2858, 0.1515, 0.4025], ["C", "2i", 0.3225, 0.0042, 0.6326], ["C", "2i", 0.3797, 0.15, 0.574], ["C", "2i", 0.3958, 0.2807, 0.0433], ["C", "2i", 0.4575, 0.545, 0.926], ["O", "2i", 0.177, 0.8012, 0.9845], ["O", "2i", 0.1887, 0.5617, 0.1922], ["O", "2i", 0.2184, 0.2732, 0.0431], ["O", "2i", 0.4488, 0.1528, 0.017]], "relaxed_in": "r²SCAN+rVV10", "starting_structure": "a measured one from the Crystallography Open Database"}, "values": {"gap_slope_with_pressure_meV_per_GPa": 29.8, "gap_slope_with_log_volume_eV": -0.69, "least_direct_gap_slope_with_log_volume_eV": -1.13, "hydrostatic_bulk_modulus_GPa": 23.1}, "ground_state": {"method": "r²SCAN+rVV10", "program": "dft", "energy_above_hull_meV_per_atom": 173, "band_gap_eV": 2.23, "magnetic_order": "none"}, "notes_on_the_results": {"notes": ["With 2% less and more volume (steps of 0.02 in ln V), and the shape and atoms relaxed, the pressure changes by +0.50 and −0.43 GPa, which is a bulk modulus of 23.1 GPa. Each 1% of volume changes a by 0.43%, b by 0.18% and c by 0.37%, and the angles too.", "The r²SCAN+rVV10 gap changes by +13 meV when squeezed and by −15 meV when stretched, so dE/d ln V is −0.69 eV and dE/dP is 29.8 meV per GPa.", "The least direct gap changes by +22 meV when squeezed and by −23 meV when stretched, so its dE/d ln V is −1.13 eV and its dE/dP is 48.9 meV per GPa.", "A slope of under 1 eV in the volume is within the method's error, so even its sign is unsure.", "The remaining notes are on the crystal's structure and ground state.", "Its volume ends 5% smaller than in the measured structure from which it began. The calculation leaves out thermal and zero-point expansion."]}, "run_times": {"this_property": ["r²SCAN+rVV10 relaxation in a fixed cell, 11 runs (51 atoms, 96 k-points): from 27 s (4 steps) to 2.3 min (10 steps) on 16 vCPUs (AMD EPYC), summing to 13 min.", "r²SCAN+rVV10 single point with band energies, 3 runs (51 atoms, 24 k-points, bands at 48 k-points): 13 to 18 s each on 16 vCPUs (AMD EPYC), summing to 46 s.", "Together these used 3.8 vCPU-hours."]}}